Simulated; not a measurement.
{"formula": "AgPtRhO4", "space_group": "Imma", "property": "relaxed structure and formation energy", "method": {"name": "r²SCAN", "program": "our DFT code", "known_error": "On oxides and halides in our tests, it missed measured formation enthalpies by 0.07 eV per atom and volumes by 1% on average. Its competing phases and elements may have used any of our builds. Put on one zero, their energies agreed within 0.13 meV per atom in nine of ten, but about one magnetic run in fifty ended in another state."}, "notes": ["A learned potential took the relaxation's first steps, and DFT finished it. No distortion of lower symmetry was looked for, except any that an order of spins or orbitals brings, so the crystal may be unstable against one.", "The values with spin–orbit coupling rest on a further run, with no atom moved. All the others leave it out. In our tests on six compounds, our DFT code and VASP differed by 0.01 eV per atom on average in the coupling's effect on the formation energy.", "The hull is built from a list of measured and predicted phases of these elements, in the same method. Most of those were relaxed by a learned potential and then loosely by DFT, which in a few left the potential's cell as it was.", "In our tests the cohesive energies of 22 transition metals missed by 0.4 eV per atom on average, and a compound carries its elements' errors in proportion.", "A label such as O1 counts that element's sites, in the structure's order.", "The formation energy is relative to fcc Ag, fcc Pt, fcc Rh and O₂ molecules.", "Our list of phases has no other structure of this formula, so none was compared.", "r²SCAN puts Cu's and Ag's filled d levels too high, so such a compound's gap is typically 0.8 to 1.5 eV too narrow, and can close."], "structure": {"cell": {"a": 6.247, "b": 6.327, "c": 8.885}, "sites": [["Ag", "4e", 0, 0.25, 0.6314], ["Pt", "4a", 0, 0, 0], ["Rh", "4c", 0.25, 0.25, 0.25], ["O", "8h", 0, 0.0425, 0.2275], ["O", "8i", 0.2063, 0.25, 0.02]], "relaxed_in": "r²SCAN", "before_relaxation": {"source": "a calculated one from the Alexandria database", "space_group": "Imma", "cell": {"a": 6.333, "b": 6.424, "c": 9.013}, "sites": [["Ag", "4e", 0, 0.25, 0.6323], ["Pt", "4a", 0, 0, 0], ["Rh", "4c", 0.25, 0.25, 0.25], ["O", "8h", 0, 0.0432, 0.2277], ["O", "8i", 0.2068, 0.25, 0.0203]]}}, "values": {"formation_energy_eV_per_atom": -0.646, "energy_above_hull_meV_per_atom": 41, "cohesive_energy_eV_per_atom": 4.27, "band_gap_eV": 0.99, "gap_is_direct": false, "least_direct_gap_eV": 1.12, "density_g_per_cm3": 8.89, "volume_Å3_per_atom": 12.54, "magnetic_order": "none", "formation_energy_with_spin_orbit_eV_per_atom": -0.658, "band_gap_with_spin_orbit_eV": 1.04, "least_direct_gap_with_spin_orbit_eV": 1.16, "dimensions_of_bonding": 3, "is_polar": false, "nearest_neighbours_Å": {"Pt–O": 2.04, "Rh–O": 2.05, "Ag–O": 2.24}, "neighbours": {"Ag": "4 O (2 at 2.24 and 2 at 2.27 Å) [AgO₄ tetrahedron]", "Pt": "6 O (2 at 2.04 and 4 at 2.05 Å) [PtO₆ octahedron, angles 78 to 102°]", "Rh": "6 O (4 at 2.05 and 2 at 2.06 Å) [RhO₆ octahedron, angles 79 to 101°]", "O1": "1 Pt at 2.04 Å, 2 Rh at 2.05 Å and 1 Ag at 2.24 Å", "O2": "2 Pt at 2.05 Å, 1 Rh at 2.06 Å and 1 Ag at 2.27 Å"}, "shortest_distances_of_other_pairs_Å": {"Rh–Rh": 3.12, "Pt–Rh": 3.14, "Pt–Pt": 3.16, "Ag–Pt": 3.64, "Ag–Rh": 3.68, "Ag–Ag": 3.77}, "lowest_mixture_of_other_formulas": [{"formula": "AgPt3O6", "space_group": "Cmmm", "share_of_atoms": 0.476, "formation_energy_eV_per_atom": -0.58, "structure_is_from": "Alexandria"}, {"formula": "AgRhO2", "space_group": "R-3m", "share_of_atoms": 0.381, "formation_energy_eV_per_atom": -0.718, "structure_is_from": "the Materials Project"}, {"formula": "RhO2", "space_group": "P4_2/mnm", "share_of_atoms": 0.143, "formation_energy_eV_per_atom": -0.956, "structure_is_from": "the Materials Project"}], "energy_above_that_mixture_meV_per_atom": 41}, "notes_on_the_results": {"notes": ["Through its 4 O, Ag shares corners with 6 Pt and 6 Rh. Through its 6 O, Pt shares edges with 2 Pt and 4 Rh, and corners with 6 Ag. Through its 6 O, Rh shares edges with 4 Pt and 2 Rh, and corners with 6 Ag.", "No lower state came from starting with parallel or opposed spins.", "The band gap is indirect, from a point near k = (0, 0.67, 0) to a point near k = (0.42, 0.37, 0). The least direct gap lies at a point near k = (0.4, 0.4, 0). Here k is in the reciprocal axes of the conventional cell."]}, "run_times": {"relaxation_and_ground_state": ["The learned potential PET-MAD, first guess at the structure, which DFT may not use (14 atoms): 14 s on 4 vCPUs (Intel Xeon).", "Our DFT code, r²SCAN single point, 5 runs (14 atoms): from 6 s (48 k-points) to 17 s (4×4×4 k-mesh, spin-polarised) on 4 vCPUs (AMD EPYC), summing to 58 s.", "Our DFT code, r²SCAN relaxation (14 atoms, 4×4×4 k-mesh, 5 steps): 17 s on 4 vCPUs (AMD EPYC).", "Our DFT code, r²SCAN single point with band energies, 3 runs (14 atoms, 4×4×4 k-mesh): from 8 s (bands at 10 k-points) to 19 s (bands at 77 k-points) on 4 vCPUs (AMD EPYC), summing to 36 s.", "Our DFT code, r²SCAN+SOC single point with band energies (14 atoms, 48 k-points, bands at 14 k-points): 9 s on 16 vCPUs (AMD EPYC).", "Together these used 11 vCPU-minutes."]}}